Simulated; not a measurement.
{"formula": "CsKVS3", "space_group": "C2/m", "property": "refractive index and optical absorption", "method": {"name": "r²SCAN+rVV10 by independent particles, moved to HSE06's gap, without excitons, local fields, phonons or spin–orbit coupling", "program": "dft", "known_error": "In our tests on 54 crystals with direct gaps over 1.2 eV, it missed the refractive index measured below the gap by 3% on average, while Abbe numbers were about a quarter too high, and absorption near the edge was often only half the measured."}, "notes": ["The onsets share the error of HSE06's gap. We have no test on such crystals, and in our tests on other compounds of early transition metals HSE06 was usually wider than the measured gap, mostly an edge of absorption, by 0.4 to 1.0 eV.", "Coordinates of k are in the reciprocal axes of the conventional cell."], "caution": "Some of these results are doubtful; see the notes after them.", "structure": {"cell": {"a": 13.385, "b": 6.971, "c": 9.742, "beta": 128.26}, "sites": [["Cs", "4i", 0.2055, 0, 0.8204], ["K", "4i", 0.4192, 0, 0.6489], ["V", "4i", 0.1124, 0, 0.1723], ["S", "4g", 0, 0.2504, 0], ["S", "4i", 0.1174, 0, 0.3958], ["S", "4i", 0.3012, 0, 0.2472]], "relaxed_in": "r²SCAN+rVV10", "starting_structure": "a guess, made by putting other elements into another crystal's structure, and relaxing or resizing it with learned potentials"}, "values": {"refractive_index_at_long_wavelengths": 2.12, "electronic_permittivity": 4.47, "refractive_index_at_589_nm": 2.34, "refractive_index_at_589_nm_by_polarisation": {"along b": 2.06, "at 10° from a": 2.29, "at 48° from c": 2.63}, "birefringence_at_long_wavelengths": 0.308, "birefringence_at_589_nm": 0.569, "abbe_number": null, "onset_of_direct_absorption_at_1_per_μm_eV": 2.14, "onset_above_band_gap_eV": 0.15, "onset_of_direct_absorption_at_10_per_μm_eV": 3.57, "direct_absorption_at_589_nm_per_μm": 0, "efficiency_of_an_ideal_solar_cell_0.5_μm_thick_by_direct_absorption_percent": 14.3}, "ground_state": {"method": "r²SCAN+rVV10", "program": "dft", "energy_above_hull_meV_per_atom": 3, "magnetic_order": "none"}, "notes_on_the_results": {"notes": ["Every transition is moved up by 1.17 eV, which makes the least direct gap 2.14 eV, as in HSE06. The band gap in HSE06 is 1.98 eV, and without phonons nothing is absorbed between the two.", "The transition across r²SCAN+rVV10's least direct gap, at a point near k = (0, 0.44, 0), is forbidden or nearly so: its Kane energy 2|p|²/m is under 0.01 eV. The first transition at that point whose mean Kane energy is 1 eV or more lies 2.91 eV higher.", "Some polarisation reaches 1 per μm at 2.14 eV, and each has done so by 2.48 eV. But they don't all reach it at once until 2.66 eV.", "Up to 9 eV, the mean ε₂, smoothed by 0.1 eV, has 5 peaks, of which the lowest in energy and the most prominent are 1.2 at 2.9 eV, 6.8 at 3.9 eV, 5.6 at 4.5 eV and 4.3 at 6.1 eV.", "The mean index rises by 0.1562 from 656 to 486 nm, for an Abbe number of 8.6, which doesn't count, since the crystal absorbs at or near those wavelengths.", "Sunlight (AM1.5G) offers 15.0 mA/cm² above the band gap of 1.98 eV, of which a film 500 nm thick on a mirror, with no reflection at its front, absorbs 9.3 by direct transitions. With only the radiative loss of a perfect absorber with that gap, a film's efficiency would be 14.3%. That is as uncertain as the absorption near the edge.", "The shift exceeds the gap that it corrects, so the strength of the absorption near the edge is uncertain.", "The remaining notes are on the crystal's structure and ground state.", "At its size, the gap in r²SCAN+rVV10 is typically 20 to 40% too narrow, by our tests, and can be under half the real one."]}, "run_times": {"this_property": ["HSE06 single point with band energies (12 atoms, 45 k-points, bands at 6 k-points): 45 s on 16 vCPUs (Intel Xeon).", "r²SCAN+rVV10 single point with independent-particle optics (12 atoms, 100 k-points, 122 bands, k·p interpolation between the k-points): 43 s on 16 vCPUs (Intel Xeon).", "r²SCAN+rVV10 single point with independent-particle optics (12 atoms, 100 k-points, 1 k-point for the optics, 30 empty bands): 13 s on 16 vCPUs (AMD EPYC).", "Together these used 27 vCPU-minutes."]}}